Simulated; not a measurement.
{"formula": "BiCo2BP2O10", "space_group": "P2_1/m", "property": "surface energy and band edges", "of": {"face": "(1 0 0)", "termination": "B (out of BO2), with 2 O at 0.12 Å, 2 O (out of BO2) at 0.65 Å and O at 0.91 Å beneath it as cut"}, "method": {"name": "r²SCAN+U (U = 2.3 eV on Co) on a slab", "program": "dft", "known_error": "Magnets with a gap are untested, and on ten faces of other crystals ionisation energies were on average 0.8 eV too low in r²SCAN and 0.4 eV off in HSE06, and up to 1.7 and 1.1 too low. No slab in those tests had a U."}, "notes": ["The slab was started in the crystal's magnetic order, and no other was tried at the face.", "The band edges are the crystal's own, and leave out the face's states in the gap.", "The moments are sizes, for each element's outermost atoms, however deep those lie. Each is within a sphere whose radius is about 0.4 of its atom's shortest bond, so a change in that bond at the face changes the value by that alone.", "The cut isn't flat, but goes round some atoms.", "The cut breaks 5.5 Co–O (2.15 Å), 2.7 Bi–O (2.34 Å) and 2.7 B–O (1.49 Å) bonds per nm², for the two new faces together.", "The slab is bare and stoichiometric. A learned potential (PET-OMat) chose its cut and starting positions, from which r²SCAN+U relaxed it, with its middle held. A reconstruction may have been missed.", "The remaining notes are on the crystal's structure and ground state.", "In our tests on oxides, the gap in r²SCAN with a U missed measured ones by 0.5 eV on average, and was about as often too wide as too narrow.", "With spin–orbit coupling a gap in r²SCAN+U is usually too narrow, so it needn't be nearer the real one than the gap without.", "r²SCAN+U can choose the wrong magnetic order, or give one to a crystal that really has none."], "caution": "Some of these results are doubtful; see the notes after them.", "values": {"surface_energy_J_per_m2": 0.52, "ionisation_energy_eV": 6.9, "electron_affinity_eV": 3.06, "gap_at_face_eV": 3.16, "filled_surface_states_above_valence_top_eV": 0.2, "empty_surface_states_below_conduction_bottom_eV": 0.47, "tensile_surface_stress_averaged_over_directions_N_per_m": 0.9, "outer_atoms_move_out_from_slab_middle_A": {"B": -0.45}, "moment_within_spheres_of_topmost_atoms_μB": {"Co": 2.61}, "their_moment_within_spheres_in_the_crystal_μB": {"Co": 2.63}}, "structure": {"cell": {"a": 5.064, "b": 11.292, "c": 6.441, "beta": 108.2}, "sites": [["Bi", "2e", 0.2478, 0.25, 0.0612], ["Co", "4f", 0.1453, 0.605, 0.6603], ["B", "2e", 0.4327, 0.25, 0.5145], ["P", "4f", 0.299, 0.5638, 0.214], ["O", "2e", 0.1438, 0.25, 0.3596], ["O", "2e", 0.6216, 0.25, 0.3859], ["O", "4f", 0.0959, 0.5465, 0.346], ["O", "4f", 0.145, 0.6245, 0.9954], ["O", "4f", 0.4323, 0.0524, 0.1788], ["O", "4f", 0.4569, 0.1441, 0.6554]], "relaxed_in": "r²SCAN+U (U = 2.3 eV on Co)", "starting_structure": "a measured one from the Crystallography Open Database", "slab": {"atoms": 320, "thickness_A": 24.1, "surface_cell": {"a": 11.29, "b": 12.88, "gamma": 90.0}}}, "ground_state": {"method": "r²SCAN+U", "program": "dft", "energy_above_hull_meV_per_atom": 0, "magnetic_order": "antiferromagnetic"}, "notes_on_the_results": {"notes": ["A calculation of the band edges in HSE06 failed.", "In the slab's middle, the orbitals that have a U started from the crystal's own filling. Near its faces they went on from a thinner slab's, which had started from that too. The free atoms were slightly shaken. Some or all of the outer Co ions ended in another filling than the crystal's. The outer ions' other fillings weren't searched, and one may lie lower.", "The values leave out spin–orbit coupling, which takes the crystal's gap from 3.84 to 3.63 eV, and can move both band edges.", "The remaining notes are on the crystal's structure and ground state.", "The ground state's band edges weren't searched for again with spin–orbit coupling, so its gap with that may be too wide."]}, "run_times": {"this_property": ["The learned potential PET-OMat, first guess at the structure, which DFT may not use (64 atoms): 17 s on 4 vCPUs (AMD EPYC).", "The learned potential PET-OMat, screening and relaxations of candidate slabs, 5 runs: from 9 s (at most 96 atoms) to 45 min (at most 200 atoms, 10 faces) on 16 vCPUs (AMD EPYC), summing to 60 min.", "r²SCAN+U relaxation in a fixed cell, 8 runs (spin-polarised): from 2.3 min (64 atoms, 3×3×3 k-mesh, 6 steps) to 12 min (192 atoms, 4 k-points, cell with vacuum, 8 steps) on 16 vCPUs (AMD EPYC), summing to 51 min.", "r²SCAN+U relaxation in a fixed cell (320 atoms, 4 k-points, spin-polarised, cell with vacuum, 7 steps): 13 min on 32 vCPUs (AMD EPYC).", "r²SCAN+U single point, 12 runs (spin-polarised): from 29 s (64 atoms, 3×3×3 k-mesh) to 9.8 min (320 atoms, 4 k-points, cell with vacuum) on 16 vCPUs (AMD EPYC), summing to 30 min.", "r²SCAN+U single point with band energies, 5 runs (spin-polarised): from 18 s (64 atoms, 12 k-points, bands at 1 k-point) to 46 min (320 atoms, 4 k-points, bands at 14 k-points, cell with vacuum) on 16 vCPUs (AMD EPYC), summing to 69 min.", "HSE06 single point with band energies (64 atoms, 12 k-points, bands at 1 k-point, spin-polarised): 1.8 min on 32 vCPUs (AMD EPYC).", "HSE06 single point, out of memory (192 atoms, 2 k-points, spin-polarised, cell with vacuum): 30 s on 16 vCPUs (AMD EPYC).", "HSE06 single point (128 atoms, 2 k-points, spin-polarised, cell with vacuum): 3.5 h on 32 vCPUs (Intel Xeon).", "HSE06 single point (64 atoms, 4 k-points, spin-polarised, cell with vacuum): 2.7 h on 16 vCPUs (AMD EPYC).", "Together these used 220 vCPU-hours.", "These runs were for 3 cuts of its faces together."]}}